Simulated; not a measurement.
{"material": "amorphous Hf₅₁La₂₉Sc₂₀ oxynitride with 19% N", "nominal_atomic_percent": {"Hf": 19.59, "La": 11.14, "N": 11.7, "O": 49.88, "Sc": 7.68}, "how_its_cells_were_made": "The learned potential PET-MAD-S 1.6 cooled 6 melts of about 100 atoms (starting temperature 4300 to 4500 K) at 94 to 300 K/ps, with its pressure corrected to DFT's, to 45% of their starting temperature, and then to 300 K in a few ps. VASP, in r²SCAN+rVV10 without spin, then relaxed each glass's atoms and volume at 0 K. Springs kept the hot anions from pairing. So fast a quench leaves more disorder than a real glass has, and the composition may really crystallise or unmix.", "cell": "Number 1 of 6. One cell's values scatter about the glass's.", "atoms_in_the_cell": {"Hf": 20, "La": 12, "N": 12, "O": 52, "Sc": 8}, "structure": {"method": "A learned potential's quench, last relaxed in r²SCAN+rVV10 by our DFT code.", "cubic_cell_side_angstrom": 11.398, "positions_angstrom": {"Hf": [[10.25, 5.54, 3.5], [10.77, 8.91, 2.12], [8.05, 10.61, 2.83], [10.86, 8.55, 5.29], [1.6, 6.41, 2.07], [8.46, 5.54, 6.21], [10.88, 2.93, 6.05], [11.07, 5.58, 8.29], [6.94, 4.87, 1.32], [6.2, 11.19, 8.73], [5.36, 5.11, 7.27], [7.77, 9.44, 11.12], [2.23, 1.5, 0.58], [11.07, 0.34, 4.01], [2.58, 0.07, 9.18], [7.61, 7.52, 3.1], [10.65, 0.32, 0.42], [7.61, 1.38, 0.13], [0.22, 2.25, 9.5], [9.98, 3.91, 0.46]], "La": [[4.67, 2.22, 2.83], [2.86, 2.5, 6.46], [9.82, 11.26, 7.32], [4.74, 7.3, 0.17], [5.73, 11.36, 5.46], [3.47, 8.89, 6.96], [7.87, 2.79, 8.01], [1.79, 6.04, 5.46], [8.24, 2.77, 3.75], [4.77, 3.1, 10.19], [0.7, 8.49, 10.18], [2.83, 9.58, 3.05]], "N": [[9.18, 4.83, 7.96], [8.45, 8.77, 1.71], [0.83, 2.03, 4.7], [9.94, 2.09, 10.96], [2.13, 2.98, 10.48], [9.74, 4.36, 5.06], [10.34, 2.09, 7.84], [6.93, 4.27, 6.19], [0.92, 0.41, 10.56], [11.36, 7.38, 3.49], [6.69, 1.52, 9.74], [5.77, 9.78, 10.27]], "O": [[7.1, 7.42, 10.47], [6.06, 6.69, 2.1], [4.23, 3.63, 7.93], [6.47, 4.67, 8.97], [10.61, 9.62, 0.24], [7.36, 0.5, 7.19], [8.54, 5.76, 2.43], [0.61, 10.42, 2.68], [8.79, 11.2, 10.92], [6.31, 6.96, 4.84], [9.52, 0.55, 2.34], [7.66, 7.12, 7.55], [7.99, 3.06, 1.32], [4.78, 7.01, 8.0], [3.43, 0.29, 1.89], [1.21, 8.2, 1.28], [0.96, 4.98, 3.58], [9.8, 9.8, 3.78], [3.99, 5.17, 5.59], [9.12, 9.16, 6.32], [10.28, 3.65, 2.5], [0.5, 1.47, 1.7], [0.24, 5.24, 0.97], [8.93, 7.08, 4.68], [7.06, 9.4, 4.14], [3.95, 9.95, 5.01], [6.05, 4.18, 3.06], [1.6, 1.33, 8.01], [1.54, 8.27, 5.71], [10.04, 6.95, 9.52], [4.36, 1.72, 5.04], [0.02, 10.56, 5.58], [5.67, 1.72, 0.81], [8.45, 5.0, 11.22], [6.94, 10.9, 1.1], [10.77, 6.98, 6.77], [9.62, 1.37, 5.14], [4.35, 9.17, 1.37], [11.13, 4.24, 9.96], [8.04, 9.55, 8.98], [5.97, 9.44, 7.13], [10.92, 9.53, 8.49], [2.49, 9.52, 8.99], [5.41, 4.89, 0.15], [1.37, 6.31, 9.23], [4.33, 0.15, 7.92], [2.67, 3.03, 1.96], [6.89, 0.8, 3.58], [3.18, 6.75, 3.34], [0.81, 4.31, 6.92], [2.78, 6.09, 0.47], [3.73, 0.67, 10.67]], "Sc": [[4.92, 10.95, 0.55], [7.28, 8.43, 5.91], [6.28, 8.19, 8.76], [9.46, 8.29, 8.16], [1.56, 4.93, 10.73], [8.1, 5.84, 9.48], [5.0, 5.82, 3.91], [0.89, 3.06, 2.91]]}}, "density": {"method": "The volume that VASP's r²SCAN+rVV10 gave after the learned potential's quench.", "known_error": "It was 4% from the measured density (root mean square) in 45 oxide glasses and dense films.", "g_per_cm3": 7.4}, "thermal_conductivity": {"method": "Calculated by the harmonic theory of Allen and Feldman, in r²SCAN+rVV10 without spin, by our plane-wave PAW DFT code. That relaxed the cell's atoms again at its volume, to 0.003 eV/Å, and found its force constants by perturbation theory, at 500 eV and Γ. They were interpolated to 4×4×4 wavevectors, with the long-ranged forces of the Born charges. A mode's diffusivity sums its couplings to the others by the heat flux, and we gave that sum's delta function a Gaussian's standard deviation of 1 meV, which is four spacings of the lower half of the modes. The modes have Bose–Einstein statistics, and the structure is frozen at every temperature. Anharmonicity, the long free paths of sound waves, any electrons' heat and a film's interfaces are left out.", "known_error": "It usually reads low, and it failed its check on films. For about 55 bulk oxide glasses at room temperature, it gave a median 0.8 of the measured value, and 0.65 to 1.1 for eight in ten. About a quarter of those were measured as diffusivities, which we multiplied by our own heat capacities. For 19 oxide and nitride films the median was 0.8 too, but that range was 0.5 to 1.6, and it predicted the changes between one laboratory's films no better than assuming none. In–Zn and In–Ga–Zn oxides read 0.45 to 0.75, and no oxide of Hf or Zr could be checked. Other temperatures are nearly unchecked, and the cold values can be much lower still, as Si₃N₄'s was at 100 K.", "at_300_k_w_per_m_k": 0.707, "along_x_y_and_z_at_300_k_w_per_m_k": [0.671, 0.745, 0.705], "by_temperature_w_per_m_k": {"100 K": 0.367, "150 K": 0.495, "200 K": 0.592, "250 K": 0.66, "300 K": 0.707, "400 K": 0.765, "500 K": 0.797, "600 K": 0.815}}, "dielectric_response": {"method": "Perturbation theory in r²SCAN+rVV10 by our DFT code, on a shifted 2×2×2 mesh, with the ions' part from the harmonic modes at Γ. One soft mode can dominate that part in a cell.", "known_error": "These weren't themselves checked against measurements. In 356 oxide cells both constants were a median 2% above those of a method in VASP, whose static constant erred by about 25% against measured oxides. That one was 1.6 to 1.8 times too high for five of nine films with much La or Zr, and only 0.4 to 0.6 of the four highest measured constants, those of Nb₂O₅, SrTa₂O₆, LaLuO₃ and a bismuth borate.", "electronic_dielectric_constant": 4.71, "static_dielectric_constant": 20.1, "mean_born_charges_e": {"Hf": 4.59, "La": 4.26, "N": -3.12, "O": -2.59, "Sc": 3.63}}, "notes_on_the_results": {"remarks": ["2 of the 6 melts showed Bragg peaks at first, and ended amorphous only when cooled again, faster."]}, "run_times": ["r²SCAN+rVV10 relaxation, perturbation theory with a field and Allen–Feldman sums in our DFT code (104 atoms): 1,054 s on 16 vCPUs (AMD EPYC)."]}